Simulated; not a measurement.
{"formula": "Au8ZnIn2", "space_group": "Immm", "property": "band gap", "method": {"name": "HSE06, without phonons or spin–orbit coupling", "program": "dft", "known_error": "In our tests HSE06 closed several narrow gaps, of up to 0.3 eV, and an optical one of 0.75 eV. A zero can also be false where the real crystal has a lower symmetry."}, "caution": "The crystal's structure or ground state is in some doubt; see the notes after the results.", "structure": {"cell": {"a": 4.317, "b": 7.479, "c": 12.824}, "sites": [["Au", "4g", 0, 0.2196, 0], ["Au", "4i", 0, 0, 0.1907], ["Au", "8l", 0, 0.2526, 0.3537], ["Zn", "2b", 0, 0.5, 0.5], ["In", "4j", 0.5, 0, 0.3497]], "relaxed_in": "r²SCAN", "starting_structure": "a calculated one from the Alexandria database"}, "values": {"band_gap_eV": 0.0, "band_gap_with_spin_orbit_eV": null}, "ground_state": {"method": "r²SCAN", "program": "dft", "energy_above_hull_meV_per_atom": 16, "band_gap_eV": 0.0, "band_gap_with_spin_orbit_eV": 0.0, "magnetic_order": "none"}, "notes_on_the_results": {"notes": ["HSE06 with spin–orbit coupling wasn't run, since so plain a metal would have no gap with it either.", "The remaining notes are on the crystal's structure and ground state.", "The crystal's relaxation moved far from the starting structure."]}, "run_times": {"this_property": ["HSE06 single point with band energies (11 atoms, 135 k-points, bands at 9 k-points): 57 s on 16 vCPUs (AMD EPYC)."]}}